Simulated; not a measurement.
{"formula": "C7H13N3O3", "space_group": "P-1", "property": "refractive index and optical absorption", "method": {"name": "r²SCAN+rVV10 by independent particles, moved to HSE06's gap, without excitons, local fields, phonons or spin–orbit coupling", "program": "dft", "known_error": "In our tests on three crystals of molecules or rare-gas atoms the refractive index was 6 to 9% too high, partly because their relaxed cells are denser than the measured ones."}, "notes": ["The onsets rest on HSE06's gap, which is too narrow in such crystals, and leave out excitons, which lower a real edge and so take back much of that error, or reverse it. In our two tests, that gap lay 0.3 and 0.4 eV above the measured edge of absorption.", "Coordinates of k are in the reciprocal axes of the conventional cell.", "The remaining notes are on the crystal's structure and ground state.", "In a crystal of molecules, the gap in r²SCAN+rVV10 was typically 35 to 45% narrower than by G₀W₀ in our tests."], "values": {"refractive_index_at_long_wavelengths": 1.62, "electronic_permittivity": 2.62, "refractive_index_at_589_nm": 1.63, "refractive_index_at_589_nm_by_polarisation": {"at 17° from c": 1.58, "at 32° from a": 1.65, "at 41° from b": 1.68}, "birefringence_at_long_wavelengths": 0.088, "birefringence_at_589_nm": 0.094, "abbe_number": 56, "onset_of_direct_absorption_at_1_per_μm_eV": 6.32, "onset_above_band_gap_eV": 0.03, "onset_of_direct_absorption_at_10_per_μm_eV": 6.36, "direct_absorption_at_589_nm_per_μm": 0, "efficiency_of_an_ideal_solar_cell_0.5_μm_thick_by_direct_absorption_percent": 0.0}, "structure": {"cell": {"a": 7.231, "b": 8.174, "c": 7.954, "alpha": 107.73, "beta": 109.19, "gamma": 96.04}, "sites": [["C", "2i", 0.0341, 0.3895, 0.2384], ["C", "2i", 0.1074, 0.6879, 0.3089], ["C", "2i", 0.1227, 0.1273, 0.766], ["C", "2i", 0.251, 0.4477, 0.8393], ["C", "2i", 0.2583, 0.4668, 0.3578], ["C", "2i", 0.2774, 0.2617, 0.7567], ["C", "2i", 0.4298, 0.0692, 0.2214], ["H", "2i", 0.0031, 0.3179, 0.0875], ["H", "2i", 0.0369, 0.6976, 0.7093], ["H", "2i", 0.1262, -0.0063, 0.686], ["H", "2i", 0.1553, 0.1367, 0.9138], ["H", "2i", 0.2016, 0.9421, 0.3389], ["H", "2i", 0.2606, 0.2327, 0.6083], ["H", "2i", 0.2857, 0.4884, 0.9935], ["H", "2i", 0.2936, 0.4774, 0.5061], ["H", "2i", 0.3535, 0.3906, 0.3017], ["H", "2i", 0.3483, 0.5447, 0.818], ["H", "2i", 0.3731, 0.8952, 0.9703], ["H", "2i", 0.414, 0.7386, 0.4458], ["H", "2i", 0.4283, 0.2511, 0.8344], ["O", "2i", 0.3224, 0.9172, 0.0783], ["O", "2i", 0.3829, 0.1062, 0.366], ["O", "2i", 0.4335, 0.8346, 0.7948], ["N", "2i", 0.0435, 0.4503, 0.7397], ["N", "2i", 0.0797, 0.8465, 0.3163], ["N", "2i", 0.2861, 0.6433, 0.3472]], "relaxed_in": "r²SCAN+rVV10", "starting_structure": "a measured one from the Crystallography Open Database"}, "ground_state": {"method": "r²SCAN+rVV10", "program": "dft", "energy_above_hull_meV_per_atom": 117, "magnetic_order": "none"}, "notes_on_the_results": {"notes": ["Every transition is moved up by 1.11 eV, which makes the least direct gap 6.32 eV, as in HSE06. The band gap in HSE06 is 6.29 eV, and without phonons nothing is absorbed between the two.", "The transition across r²SCAN+rVV10's least direct gap, at a point near k = (0.47, 0.39, −0.21), is weak: its Kane energy 2|p|²/m is 0.39 eV, as a mean over polarisations. The first transition at that point whose mean Kane energy is 1 eV or more lies 0.52 eV higher. But absorption is strong just above that gap, so the transition across the least direct gap doesn't describe the edge.", "Some polarisation reaches 1 per μm at 6.32 eV, and at 6.51 eV all of them do, a spread of 0.19 eV. The first polarisation lies at 38° from a and the last at 27° from c, 90° apart.", "Up to 13 eV, the mean ε₂, smoothed by 0.1 eV, has peaks of 3.2 at 6.9 eV and 1.7 at 9.3 eV.", "The remaining notes are on the crystal's structure and ground state.", "Its volume ends 6% smaller than in the measured structure from which it began. The calculation leaves out thermal and zero-point expansion."]}, "run_times": {"this_property": ["HSE06 single point with band energies (52 atoms, 18 k-points, bands at 8 k-points): 42 s on 16 vCPUs (Intel Xeon).", "r²SCAN+rVV10 single point with independent-particle optics (52 atoms, 48 k-points, 185 bands, k·p interpolation between the k-points): 81 s on 16 vCPUs (Intel Xeon).", "r²SCAN+rVV10 single point with independent-particle optics (52 atoms, 48 k-points, 1 k-point for the optics, 78 empty bands): 29 s on 16 vCPUs (Intel Xeon).", "Together these used 41 vCPU-minutes."]}}